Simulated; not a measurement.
{"formula": "Ba2Zn", "space_group": "I4/mmm", "property": "electric field gradients and quadrupole couplings", "method": {"name": "r²SCAN+rVV10", "program": "dft", "known_error": "In our tests on 74 crystals, 83 quadrupole couplings of various elements lay typically 10% from the measured ones, and within 25% four times in five, though small ones can be far off."}, "notes": ["The gradients are for atoms at rest. Vzz is the tensor's principal value of largest size. A coupling is the size of eQVzz/h, for the isotope's tabulated quadrupole moment Q (Stone, IAEA, INDC(NDS)-0833, 2021)."], "caution": "Some of these results are doubtful; see the notes after them.", "structure": {"cell": {"a": 4.111, "c": 15.045}, "sites": [["Ba", "4e", 0, 0, 0.3744], ["Zn", "2a", 0, 0, 0]], "relaxed_in": "r²SCAN+rVV10", "starting_structure": "a calculated one from the Materials Project"}, "values": {"sites": {"Ba": {"Vzz_1e21_V_per_m2": 1.0, "asymmetry": 0.0, "isotope": "137Ba", "quadrupole_coupling_size_MHz": 5.72, "highest_NQR_line_MHz": 2.86}, "Zn": {"Vzz_1e21_V_per_m2": 1.0, "asymmetry": 0.0, "Vzz_axis": "along c", "isotope": "67Zn", "quadrupole_coupling_size_MHz": 2.95, "highest_NQR_line_MHz": 0.886}}}, "ground_state": {"method": "r²SCAN+rVV10", "program": "dft", "energy_above_hull_meV_per_atom": 0, "magnetic_order": "none"}, "notes_on_the_results": {"notes": ["At Ba, a coarser mesh of k-points may change the gradient by up to a quarter, or by 0.04 × 10²¹ V/m² where it is small."]}, "run_times": {"this_property": ["r²SCAN+rVV10 single point with electric field gradients (3 atoms, 8,000 k-points): 10 s on 16 vCPUs (AMD EPYC).", "r²SCAN+rVV10 single point with electric field gradients (3 atoms, 3,087 k-points): 18 s on 4 vCPUs (Intel Xeon).", "Together these used 3.9 vCPU-minutes."]}}